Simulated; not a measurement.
{"formula": "LiCdBO3", "space_group": "P-1", "property": "electric field gradients and quadrupole couplings", "method": {"name": "r²SCAN", "program": "dft", "known_error": "In our tests on 74 crystals, 83 quadrupole couplings of various elements lay typically 10% from the measured ones, and within 25% four times in five, though small ones can be far off."}, "notes": ["The gradients are for atoms at rest. Vzz is the tensor's principal value of largest size. A coupling is the size of eQVzz/h, for the isotope's tabulated quadrupole moment Q (Stone, IAEA, INDC(NDS)-0833, 2021). A site's number counts its element's sites in the structure's order.", "The remaining notes are on the crystal's structure and ground state.", "The gap in r²SCAN is typically 20 to 30% too narrow, by our tests."], "caution": "Some of these results are doubtful; see the notes after them.", "structure": {"cell": {"a": 5.2, "b": 5.248, "c": 6.106, "alpha": 89.5, "beta": 67.56, "gamma": 60.96}, "sites": [["Li", "2i", 0.0657, 0.3651, 0.1654], ["Cd", "2i", 0.3437, 0.7411, 0.2656], ["B", "2i", 0.3016, 0.933, 0.7675], ["O", "2i", 0.1303, 0.8558, 0.6821], ["O", "2i", 0.2234, 0.224, 0.8038], ["O", "2i", 0.4589, 0.2839, 0.1762]], "relaxed_in": "r²SCAN", "starting_structure": "a measured one from the Crystallography Open Database"}, "values": {"sites": {"Li": {"Vzz_1e21_V_per_m2": 0.1, "asymmetry": 0.27, "isotope": "7Li", "quadrupole_coupling_size_MHz": 0.097, "highest_NQR_line_MHz": 0.049}, "Cd": {"Vzz_1e21_V_per_m2": 5.0, "asymmetry": 0.69}, "B": {"Vzz_1e21_V_per_m2": 2.74, "asymmetry": 0.1, "Vzz_axis": "at 89° to its shortest bond (to O)", "isotope": "11B", "quadrupole_coupling_size_MHz": 2.69, "highest_NQR_line_MHz": 1.34}, "O1": {"Vzz_1e21_V_per_m2": -5.79, "asymmetry": 0.69, "isotope": "17O", "quadrupole_coupling_size_MHz": 3.58, "highest_NQR_line_MHz": 0.999}, "O2": {"Vzz_1e21_V_per_m2": -5.82, "asymmetry": 0.83, "isotope": "17O", "quadrupole_coupling_size_MHz": 3.6, "highest_NQR_line_MHz": 0.979}, "O3": {"Vzz_1e21_V_per_m2": 5.12, "asymmetry": 0.84, "isotope": "17O", "quadrupole_coupling_size_MHz": 3.17, "highest_NQR_line_MHz": 0.86}}}, "ground_state": {"method": "r²SCAN", "program": "dft", "energy_above_hull_meV_per_atom": 0, "magnetic_order": "none"}, "notes_on_the_results": {"notes": ["By Löwdin's projections, B's p orbital along the axis of Vzz holds 0.56 electrons, and the two across it 0.65 each on average. These counts move charge from anions to cations, so they compare only between sites with like neighbours, and to about 0.03 electron. In our tests an imbalance of under 0.2 electron followed the gradient poorly.", "Where the asymmetry is near 1, Vzz's sign and axis say little."]}, "run_times": {"this_property": ["r²SCAN single point with electric field gradients (12 atoms, 294 k-points): 8 s on 16 vCPUs (AMD EPYC).", "r²SCAN single point (12 atoms, 294 k-points): 9 s on 16 vCPUs (AMD EPYC).", "Together these used 4.5 vCPU-minutes."]}}